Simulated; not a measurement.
{"material": "amorphous Si₆₇Al₃₃ oxynitride with 37% N", "nominal_atomic_percent": {"Al": 12.95, "N": 22.48, "O": 38.28, "Si": 26.29}, "how_its_cells_were_made": "The learned potential PET-MAD-S 1.6 cooled 6 melts of about 102 atoms (starting temperature 3800 to 4400 K) at 85 to 96 K/ps, with its pressure corrected to DFT's, to 45% of their starting temperature, and then to 300 K in a few ps. VASP, in r²SCAN+rVV10 without spin, then relaxed each glass's atoms and volume at 0 K. Springs kept the hot anions from pairing. So fast a quench leaves more disorder than a real glass has, and the composition may really crystallise or unmix.", "cell": "Number 5 of 6. One cell's values scatter about the glass's.", "atoms_in_the_cell": {"Al": 14, "N": 22, "O": 38, "Si": 25}, "structure": {"method": "A learned potential's quench, last relaxed in r²SCAN+rVV10 by our DFT code.", "cubic_cell_side_angstrom": 10.541, "positions_angstrom": {"Al": [[8.85, 3.94, 5.35], [2.93, 1.17, 7.91], [0.39, 6.4, 8.69], [6.84, 8.43, 4.39], [4.67, 2.35, 1.55], [10.41, 8.3, 6.9], [1.59, 5.52, 0.8], [8.8, 0.2, 3.29], [8.13, 2.02, 9.26], [0.84, 9.07, 3.95], [3.12, 3.13, 3.85], [8.73, 2.82, 1.9], [10.1, 1.02, 6.93], [6.45, 1.08, 3.99]], "N": [[5.2, 8.95, 5.16], [9.0, 9.91, 1.71], [0.17, 7.95, 5.16], [9.77, 5.24, 4.43], [0.06, 2.96, 2.71], [6.81, 3.27, 8.94], [1.93, 5.38, 8.7], [4.53, 8.69, 2.48], [8.83, 1.89, 0.41], [1.95, 1.88, 4.51], [6.31, 1.0, 5.9], [9.45, 9.85, 7.11], [9.51, 6.91, 7.76], [3.85, 0.72, 6.26], [5.68, 9.28, 0.31], [4.17, 4.2, 9.73], [2.94, 2.72, 2.07], [0.84, 0.87, 0.94], [4.8, 2.86, 4.63], [5.39, 0.91, 2.5], [1.48, 7.85, 7.92], [7.56, 8.39, 8.86]], "O": [[2.55, 9.68, 4.57], [5.05, 1.76, 10.45], [3.13, 7.27, 4.24], [1.39, 9.1, 2.36], [10.44, 0.29, 3.99], [5.64, 6.45, 0.74], [5.39, 9.7, 7.9], [8.23, 5.55, 9.64], [7.5, 10.03, 4.12], [7.35, 4.03, 4.39], [6.73, 5.95, 7.77], [1.44, 3.73, 0.21], [2.9, 10.26, 8.78], [4.58, 2.22, 7.89], [3.31, 0.04, 1.06], [7.0, 8.01, 2.49], [7.95, 7.28, 5.04], [9.44, 1.93, 8.17], [9.87, 2.37, 5.39], [3.52, 6.18, 6.59], [5.14, 5.64, 4.6], [8.47, 4.19, 6.98], [9.06, 4.72, 1.65], [9.52, 7.57, 2.99], [0.95, 5.62, 2.36], [5.34, 4.02, 1.61], [3.23, 5.86, 1.02], [3.68, 7.62, 8.94], [8.6, 7.36, 0.67], [1.34, 0.62, 6.69], [7.41, 0.25, 9.05], [1.72, 8.79, 10.48], [9.77, 10.01, 9.77], [0.11, 6.07, 10.46], [5.89, 3.84, 6.53], [2.65, 4.67, 4.51], [8.05, 1.81, 3.21], [2.15, 2.57, 8.56]], "Si": [[8.69, 9.71, 8.58], [2.8, 6.64, 7.93], [5.85, 4.2, 4.86], [0.34, 1.92, 4.15], [4.79, 10.2, 1.58], [3.91, 8.66, 4.08], [7.05, 4.35, 7.67], [9.09, 5.86, 0.4], [5.65, 7.92, 1.41], [5.3, 10.21, 6.34], [8.58, 8.32, 1.93], [6.3, 9.49, 9.24], [2.48, 3.91, 9.33], [1.82, 9.96, 1.09], [2.46, 8.77, 9.04], [7.99, 6.78, 8.44], [1.45, 2.45, 1.4], [3.54, 5.9, 4.98], [4.61, 5.13, 0.66], [10.36, 4.73, 2.97], [2.41, 0.58, 5.43], [5.22, 2.88, 9.31], [9.48, 6.97, 4.54], [9.71, 0.44, 0.53], [5.08, 2.15, 6.23]]}}, "density": {"method": "The volume that VASP's r²SCAN+rVV10 gave after the learned potential's quench.", "known_error": "It was 4% from the measured density (root mean square) in 45 oxide glasses and dense films.", "g_per_cm3": 2.83}, "thermal_conductivity": {"method": "Calculated by the harmonic theory of Allen and Feldman, in r²SCAN+rVV10 without spin, by our plane-wave PAW DFT code. That relaxed the cell's atoms again at its volume, to 0.003 eV/Å, and found its force constants by perturbation theory, at 500 eV and Γ. They were interpolated to 4×4×4 wavevectors, with the long-ranged forces of the Born charges. A mode's diffusivity sums its couplings to the others by the heat flux, and we gave that sum's delta function a Gaussian's standard deviation of 1.6 meV, which is four spacings of the lower half of the modes. The modes have Bose–Einstein statistics, and the structure is frozen at every temperature. Anharmonicity, the long free paths of sound waves, any electrons' heat and a film's interfaces are left out.", "known_error": "It usually reads low, and it failed its check on films. For about 55 bulk oxide glasses at room temperature, it gave a median 0.8 of the measured value, and 0.65 to 1.1 for eight in ten. About a quarter of those were measured as diffusivities, which we multiplied by our own heat capacities. For 19 oxide and nitride films the median was 0.8 too, but that range was 0.5 to 1.6, and it predicted the changes between one laboratory's films no better than assuming none. In–Zn and In–Ga–Zn oxides read 0.45 to 0.75, and no oxide of Hf or Zr could be checked. Other temperatures are nearly unchecked, and the cold values can be much lower still, as Si₃N₄'s was at 100 K.", "at_300_k_w_per_m_k": 1.15, "along_x_y_and_z_at_300_k_w_per_m_k": [1.05, 1.26, 1.15], "by_temperature_w_per_m_k": {"100 K": 0.474, "150 K": 0.725, "200 K": 0.912, "250 K": 1.05, "300 K": 1.15, "400 K": 1.29, "500 K": 1.38, "600 K": 1.43}}, "dielectric_response": {"method": "Perturbation theory in r²SCAN+rVV10 by our DFT code, on a shifted 2×2×2 mesh, with the ions' part from the harmonic modes at Γ. One soft mode can dominate that part in a cell.", "known_error": "These weren't themselves checked against measurements. In 356 oxide cells both constants were a median 2% above those of a method in VASP, whose static constant erred by about 25% against measured oxides. That one was 1.6 to 1.8 times too high for five of nine films with much La or Zr, and only 0.4 to 0.6 of the four highest measured constants, those of Nb₂O₅, SrTa₂O₆, LaLuO₃ and a bismuth borate.", "electronic_dielectric_constant": 3.04, "static_dielectric_constant": 7.5, "mean_born_charges_e": {"Al": 2.71, "N": -2.16, "O": -1.85, "Si": 3.2}}, "run_times": ["r²SCAN+rVV10 relaxation, perturbation theory with a field and Allen–Feldman sums in our DFT code (99 atoms): 351 s on 16 vCPUs (AMD EPYC)."]}